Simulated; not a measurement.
{"formula": "Na2MnInSe4", "space_group": "P2/m", "property": "band gap", "method": {"name": "HSE06, without phonons or spin–orbit coupling", "program": "dft", "known_error": "In our tests HSE06 and r²SCAN disagreed on which magnets are half-metals, as on Co₂MnSi and Co₂FeSi, and we have no test of one spin's gap against measurement."}, "notes": ["HSE06 exaggerates a metal's splitting of the spins, and can make a half-metal of one that really has no such gap, or no moments.", "The calculation keeps the crystal's symmetry, so it could miss a gap that needs orbitals or charges to order, or atoms to pair.", "The remaining notes are on the crystal's structure and ground state.", "Without a U, r²SCAN can turn an insulating sulfide or selenide with moments into a metal, as r²SCAN did GaV₄S₈ in our tests, though most such metals had no gap in HSE06 either.", "r²SCAN can give a metal moments that are too large, or that the real one lacks, and can choose the wrong order."], "structure": {"cell": {"a": 6.721, "b": 3.921, "c": 7.283, "beta": 107.84}, "sites": [["Na", "1a", 0, 0, 0], ["Na", "1e", 0.5, 0.5, 0], ["Mn", "1f", 0, 0.5, 0.5], ["In", "1g", 0.5, 0, 0.5], ["Se", "2m", 0.2292, 0, 0.713], ["Se", "2n", 0.2468, 0.5, 0.2842]], "relaxed_in": "r²SCAN", "starting_structure": "a calculated one from the Alexandria database"}, "values": {"band_gap_eV": 0.0, "gap_of_one_spin_eV": 1.65}, "ground_state": {"method": "r²SCAN", "program": "dft", "energy_above_hull_meV_per_atom": 17, "band_gap_eV": 0.0, "magnetic_order": "ferromagnetic"}, "notes_on_the_results": {"notes": ["It is a half-metal in HSE06: the minority spin has a gap of 1.65 eV, with the Fermi level about 0.6 eV above the gap's lower edge.", "In r²SCAN it is a half-metal too."]}, "run_times": {"this_property": ["HSE06 single point with band energies, 2 runs (8 atoms, 80 k-points, bands at 11 k-points, spin-polarised): 40 s to 2.3 min each on 16 vCPUs.", "PBEsol+U single point, 2 runs (8 atoms, 18 k-points, spin-polarised): 6 to 8 s each on 4 vCPUs (Intel Xeon).", "PBEsol+U search for the lowest filling of the orbitals (8 atoms, 18 k-points, spin-polarised, light settings): 8 s on 4 vCPUs (Intel Xeon).", "Together these used 49 vCPU-minutes."]}}